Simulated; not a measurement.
{"formula": "Cu3AlS4", "space_group": "I-42m", "property": "relaxed structure and formation energy", "method": {"name": "r²SCAN", "program": "dft", "known_error": "On compounds other than oxides and halides in our tests, it missed measured formation enthalpies by 0.06 eV per atom and volumes by 1.6% on average. Its competing phases and elements may have used any of our builds. Put on one zero, their energies agreed within 0.13 meV per atom in nine of ten, but about one magnetic run in fifty ended in another state."}, "notes": ["A learned potential took the relaxation's first steps, and DFT finished it. No distortion of lower symmetry was looked for, except any that an order of spins or orbitals brings, so the crystal may be unstable against one.", "The hull is built from a list of measured and predicted phases of these elements, in the same method. Most of those were relaxed by a learned potential and then loosely by DFT, which in a few left the potential's cell as it was.", "In our tests the cohesive energies of 22 transition metals missed by 0.4 eV per atom on average, and a compound carries its elements' errors in proportion.", "The states at the Fermi level are averaged over about 0.1 eV.", "A label such as Cu1 counts that element's sites, in the structure's order.", "The formation energy is relative to fcc Cu, fcc Al and orthorhombic S₈."], "values": {"formation_energy_eV_per_atom": -0.629, "energy_above_hull_meV_per_atom": 11, "cohesive_energy_eV_per_atom": 4.02, "band_gap_eV": 0.0, "states_at_fermi_level_per_eV_per_atom": 0.8, "unenhanced_sommerfeld_coefficient_mJ_per_K2_per_mol_of_atoms": 1.88, "density_g_per_cm3": 4.01, "volume_Å3_per_atom": 17.9, "magnetic_order": "none", "dimensions_of_bonding": 3, "is_polar": false, "nearest_neighbours_Å": {"Al–S": 2.26, "Cu–S": 2.26}, "neighbours": {"Cu1": "4 S at 2.26 Å [CuS₄ tetrahedron]", "Cu2": "4 S at 2.27 Å [CuS₄ tetrahedron]", "Al": "4 S at 2.26 Å [AlS₄ tetrahedron]", "S": "3 Cu (1 at 2.26 and 2 at 2.27 Å) and 1 Al at 2.26 Å"}, "shortest_distances_of_other_pairs_Å": {"Cu–Cu": 3.68, "Cu–Al": 3.68}, "lowest_mixture_of_other_formulas": [{"formula": "Cu2AlS3", "space_group": "Cc", "share_of_atoms": 0.75, "formation_energy_eV_per_atom": -0.747, "structure_is_from": "Alexandria"}, {"formula": "CuS", "space_group": "R-3m", "share_of_atoms": 0.25, "formation_energy_eV_per_atom": -0.293, "structure_is_from": "our own calculations"}], "energy_above_that_mixture_meV_per_atom": 5}, "structure": {"cell": {"a": 5.209, "c": 10.554}, "sites": [["Cu", "2a", 0, 0, 0], ["Cu", "4d", 0, 0.5, 0.25], ["Al", "2b", 0, 0, 0.5], ["S", "8i", 0.2501, 0.2501, 0.3752]], "relaxed_in": "r²SCAN", "before_relaxation": {"source": "a calculated one from the Alexandria database", "space_group": "I-42m", "cell": {"a": 5.249, "c": 10.631}, "sites": [["Cu", "2a", 0, 0, 0], ["Cu", "4d", 0, 0.5, 0.25], ["Al", "2b", 0, 0, 0.5], ["S", "8i", 0.2499, 0.2499, 0.3752]]}}, "notes_on_the_results": {"notes": ["Through its 4 S, each Cu shares corners with 8 Cu (Cu–S–Cu 109 to 110°) and 4 Al. Through its 4 S, Al shares corners with 12 Cu.", "The crystal lies 11 meV per atom above another structure of this formula, one from our own calculations in space group Amm2. That structure has a formation energy of −0.639 eV per atom and 17.9 Å³ per atom, and is listed with 8 atoms in its primitive cell. On its own mesh of k-points, that structure's gap is zero in r²SCAN.", "The CuS in the mixture lies 8 meV per atom below a measured form, which is in space group P6_3/mmc (COD 9009723).", "The relaxed crystal is itself among the listed phases, one from Alexandria.", "No lower state came from starting with parallel or opposed spins. The first, coarse run had moments, which died in the relaxation."]}, "run_times": {"relaxation_and_ground_state": ["The learned potential PET-MAD, first guess at the structure, which DFT may not use (8 atoms): 10 s on 4 vCPUs (AMD EPYC).", "r²SCAN single point, 6 runs: from 4 s (8 atoms, 75 k-points, spin-polarised) to 18 s (16 atoms, 128 k-points, spin-polarised, light settings) on 4 vCPUs, summing to 59 s.", "r²SCAN single point, 2 runs (8 atoms, 245 k-points, spin-polarised, light settings): 3 s each on one H100 GPU.", "r²SCAN single point, 4 runs: from 6 s (8 atoms, 600 k-points) to 14 s (16 atoms, 128 k-points, spin-polarised, light settings) on 16 vCPUs (AMD EPYC), summing to 35 s.", "r²SCAN relaxation (8 atoms, 245 k-points, spin-polarised, 4 steps): 10 s on 16 vCPUs (AMD EPYC).", "r²SCAN relaxation (8 atoms, 245 k-points, spin-polarised, 4 steps): 37 s on 4 vCPUs (Intel Xeon 6975P-C).", "r²SCAN single point with band energies (8 atoms, 400 k-points, bands at 153 k-points): 44 s on 4 vCPUs (Intel Xeon Platinum 8259CL).", "Together these used 22 vCPU-minutes and 6 s of an H100."]}}